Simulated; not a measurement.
{"formula": "SrAl4Sb2O12", "space_group": "I4/m", "property": "electric field gradients and quadrupole couplings", "method": {"name": "r²SCAN", "program": "dft", "known_error": "In our tests on 74 crystals, 83 quadrupole couplings of various elements lay typically 10% from the measured ones, and within 25% four times in five, though small ones can be far off."}, "notes": ["The gradients are for atoms at rest. Vzz is the tensor's principal value of largest size. A coupling is the size of eQVzz/h, for the isotope's tabulated quadrupole moment Q (Stone, IAEA, INDC(NDS)-0833, 2021). A site's number counts its element's sites in the structure's order.", "Spin–orbit coupling is left out, which can move the gradients at and beside Sb. In our tests it moved some heavy elements' by next to nothing, and Bi's in Bi₂Se₃ by over half.", "The remaining notes are on the crystal's structure and ground state.", "The gap in r²SCAN is typically 20 to 30% too narrow, by our tests."], "caution": "Some of these results are doubtful; see the notes after them.", "structure": {"cell": {"a": 9.792, "c": 8.779}, "sites": [["Sr", "4e", 0, 0, 0.224], ["Al", "16i", 0.1489, 0.3334, 0.1658], ["Sb", "8h", 0.1648, 0.6488, 0], ["O", "8h", 0.1489, 0.1981, 0], ["O", "8h", 0.1584, 0.4513, 0], ["O", "16i", 0.0395, 0.6679, 0.174], ["O", "16i", 0.1543, 0.1986, 0.3304]], "relaxed_in": "r²SCAN", "starting_structure": "a guess, made by putting other elements into another crystal's structure, and relaxing or resizing it with learned potentials"}, "values": {"sites": {"Sr": {"Vzz_1e21_V_per_m2": 7.97, "asymmetry": 0.0, "isotope": "87Sr", "quadrupole_coupling_size_MHz": 58.8, "highest_NQR_line_MHz": 9.8}, "Al": {"Vzz_1e21_V_per_m2": 0.78, "asymmetry": 0.22, "isotope": "27Al", "quadrupole_coupling_size_MHz": 2.76, "highest_NQR_line_MHz": 0.819}, "Sb": {"Vzz_1e21_V_per_m2": 5.14, "asymmetry": 0.03, "Vzz_axis": "at right angles to c", "isotope": "121Sb", "quadrupole_coupling_size_MHz": 67.5, "highest_NQR_line_MHz": 20.2}, "O1": {"Vzz_1e21_V_per_m2": 4.7, "asymmetry": 0.37, "isotope": "17O", "quadrupole_coupling_size_MHz": 2.91, "highest_NQR_line_MHz": 0.851}, "O2": {"Vzz_1e21_V_per_m2": 8.45, "asymmetry": 0.9, "isotope": "17O", "quadrupole_coupling_size_MHz": 5.23, "highest_NQR_line_MHz": 1.41}, "O3": {"Vzz_1e21_V_per_m2": -8.03, "asymmetry": 0.95, "isotope": "17O", "quadrupole_coupling_size_MHz": 4.97, "highest_NQR_line_MHz": 1.33}, "O4": {"Vzz_1e21_V_per_m2": 5.9, "asymmetry": 0.31, "isotope": "17O", "quadrupole_coupling_size_MHz": 3.65, "highest_NQR_line_MHz": 1.08}}}, "ground_state": {"method": "r²SCAN", "program": "dft", "energy_above_hull_meV_per_atom": 1, "magnetic_order": "none"}, "notes_on_the_results": {"notes": ["Among the atoms of Sb, Vzz lies along 2 different directions.", "By Löwdin's projections, Sb's p orbital along the axis of Vzz holds 0.57 electrons, and the two across it 0.58 each on average. These counts move charge from anions to cations, so they compare only between sites with like neighbours, and to about 0.03 electron. In our tests an imbalance of under 0.2 electron followed the gradient poorly.", "Where the asymmetry is near 1, Vzz's sign and axis say little."]}, "run_times": {"this_property": ["r²SCAN single point with electric field gradients (38 atoms, 96 k-points): 10 s on 16 vCPUs (AMD EPYC).", "r²SCAN single point (38 atoms, 96 k-points): 16 s on 16 vCPUs (AMD EPYC).", "Together these used 6.9 vCPU-minutes."]}}